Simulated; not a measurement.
{"formula": "Mn2Fe3Al3", "space_group": "Immm", "property": "magnetic moments under pressure", "method": {"name": "r²SCAN, from cells of slightly less and more volume with the shape and atoms relaxed, at 0 K", "program": "dft", "known_error": "In our tests of r²SCAN on three strongly magnetic metals, the net moment's fall with pressure was within 12% of the measured one in two of them, but three times too small in YFe₂, and in 29 crystals whose d ln m/d ln V was 1 or more, another meta-GGA found no magnetic order in half, and typically differed by a factor of two in the rest."}, "notes": ["The remaining notes are on the crystal's structure and ground state.", "r²SCAN puts the magnetic metals Cr, Fe and Co too low in energy beside many of their compounds, so one that has been made can seem unstable, most of all where that element is among its competing phases.", "r²SCAN can give a metal moments that are too large, or that the real one lacks, and can choose the wrong order."], "caution": "The crystal's structure or ground state is in some doubt; see the notes after the results.", "values": {"log_moment_slope_with_log_volume": 0.84, "hydrostatic_bulk_modulus_GPa": 117}, "structure": {"cell": {"a": 3.842, "b": 3.604, "c": 15.184}, "sites": [["Mn", "4i", 0, 0, 0.246], ["Fe", "2a", 0, 0, 0], ["Fe", "4j", 0.5, 0, 0.3819], ["Al", "2c", 0.5, 0.5, 0], ["Al", "4j", 0.5, 0, 0.1281]], "relaxed_in": "r²SCAN", "starting_structure": "a calculated one from the Alexandria database"}, "ground_state": {"method": "r²SCAN", "program": "dft", "energy_above_hull_meV_per_atom": 63, "magnetic_order": "antiferromagnetic"}, "notes_on_the_results": {"notes": ["With 2% less and more volume (steps of 0.02 in ln V), and the shape and atoms relaxed, in the same magnetic order, the pressure changes by +2.44 and −2.25 GPa, which is a bulk modulus of 117 GPa. Each 1% of volume changes a by 0.35%, b by 0.36% and c by 0.28%.", "The integral of the spin density's size, which is 1.95 μB per atom, changes by −1.72% when squeezed and by +1.66% when stretched, so d ln m/d ln V is 0.84.", "The remaining notes are on the crystal's structure and ground state.", "The crystal's relaxation moved far from the starting structure.", "In its magnetic order, a distortion strains the crystal by up to 0.4% and shifts atoms by up to 0.04 Å, which is averaged out in the structure that is given."]}, "run_times": {"this_property": ["r²SCAN relaxation in a fixed cell, 9 runs (16 atoms, 540 k-points, spin-polarised): from 55 s (2 steps) to 1.7 min (4 steps) on 16 vCPUs (AMD EPYC), summing to 12 min."]}}